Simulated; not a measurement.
{"formula": "Ba3Ag4Ge2", "space_group": "C2/m", "property": "relaxed structure and formation energy", "method": {"name": "r²SCAN", "program": "dft", "known_error": "On alloys and other crystals with few anions or none in our tests, it missed measured formation enthalpies by 0.05 eV per atom and volumes by 1.5% on average. Its competing phases and elements may have used any of our builds. Put on one zero, their energies agreed within 0.13 meV per atom in nine of ten, but about one magnetic run in fifty ended in another state."}, "notes": ["A learned potential took the relaxation's first steps, and DFT finished it. No distortion of lower symmetry was looked for, except any that an order of spins or orbitals brings, so the crystal may be unstable against one.", "The hull is built from a list of measured and predicted phases of these elements, in the same method. Most of those were relaxed by a learned potential and then loosely by DFT, which in a few left the potential's cell as it was.", "In our tests the cohesive energies of 22 transition metals missed by 0.4 eV per atom on average, and a compound carries its elements' errors in proportion.", "The states at the Fermi level are averaged over about 0.1 eV.", "A label such as Ba1 counts that element's sites, in the structure's order.", "The formation energy is relative to bcc Ba, fcc Ag and diamond Ge.", "Our list of phases has no other structure of this formula, so none was compared."], "structure": {"cell": {"a": 12.311, "b": 4.678, "c": 9.31, "beta": 99.77}, "sites": [["Ba", "2a", 0, 0, 0], ["Ba", "4i", 0.3274, 0, 0.336], ["Ag", "4i", 0.0548, 0, 0.3784], ["Ag", "4i", 0.2839, 0, 0.9332], ["Ge", "4i", 0.3991, 0, 0.714]], "relaxed_in": "r²SCAN", "before_relaxation": {"source": "a calculated one from the Alexandria database", "space_group": "C2/m", "cell": {"a": 12.413, "b": 4.713, "c": 9.408, "beta": 100.19}, "sites": [["Ba", "2a", 0, 0, 0], ["Ba", "4i", 0.328, 0, 0.3359], ["Ag", "4i", 0.0551, 0, 0.3793], ["Ag", "4i", 0.2843, 0, 0.9333], ["Ge", "4i", 0.3994, 0, 0.7159]]}}, "values": {"formation_energy_eV_per_atom": -0.39, "energy_above_hull_meV_per_atom": 47, "cohesive_energy_eV_per_atom": 3.21, "band_gap_eV": 0.0, "states_at_fermi_level_per_eV_per_atom": 0.49, "unenhanced_sommerfeld_coefficient_mJ_per_K2_per_mol_of_atoms": 1.16, "density_g_per_cm3": 6.21, "volume_Å3_per_atom": 29.36, "magnetic_order": "none", "dimensions_of_bonding": 3, "is_polar": false, "nearest_neighbours_Å": {"Ag–Ge": 2.59, "Ba–Ag": 3.44}, "neighbours": {"Ba1": "8 Ag (2 at 3.47, 4 at 3.52 and 2 at 3.65 Å) and 4 Ge at 3.60 Å", "Ba2": "8 Ag at 3.44 to 3.70 Å and 4 Ge (2 at 3.48 and 2 at 3.61 Å)", "Ag1": "2 Ge at 2.59 Å, 1 Ag at 2.83 Å and 6 Ba at 3.44 to 3.65 Å", "Ag2": "1 Ge at 2.68 Å, 2 Ag at 2.84 Å and 6 Ba at 3.52 to 3.70 Å", "Ge": "3 Ag (2 at 2.59 and 1 at 2.68 Å) and 6 Ba (2 at 3.48, 2 at 3.60 and 2 at 3.61 Å)"}, "lowest_mixture_of_other_formulas": [{"formula": "BaAg2", "space_group": "P6/mmm", "share_of_atoms": 0.556, "formation_energy_eV_per_atom": -0.291, "structure_is_from": "the Materials Project"}, {"formula": "Ba2AgGe3", "space_group": "Fddd", "share_of_atoms": 0.444, "formation_energy_eV_per_atom": -0.621, "structure_is_by_analogy": true}], "energy_above_that_mixture_meV_per_atom": 47}, "notes_on_the_results": {"notes": ["The BaAg₂ in the mixture lies 7 meV per atom below a measured form, which is in space group Imma (COD 2009180).", "No lower state came from starting with parallel or opposed spins."]}, "run_times": {"relaxation_and_ground_state": ["The learned potential PET-MAD, first guess at the structure, which DFT may not use (9 atoms): 11 s on 4 vCPUs (AMD EPYC).", "r²SCAN single point, 4 runs (9 atoms): from 16 s (50 k-points, spin-polarised) to 19 s (192 k-points, light settings) on 4 vCPUs (AMD EPYC), summing to 67 s.", "r²SCAN single point, 9 runs: from 9 s (9 atoms, 162 k-points, spin-polarised, light settings) to 40 s (18 atoms, 96 k-points, spin-polarised, light settings) on 16 vCPUs (AMD EPYC), summing to 2.6 min.", "r²SCAN relaxation (9 atoms, 162 k-points, 6 steps): 15 s on 16 vCPUs (AMD EPYC).", "r²SCAN single point with band energies (9 atoms, 200 k-points, bands at 234 k-points): 14 s on 16 vCPUs (AMD EPYC).", "Together these used 55 vCPU-minutes."]}}